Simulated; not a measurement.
{"formula": "LaYGa2", "space_group": "P4/mmm", "property": "Bader charges", "method": {"name": "r²SCAN, with Bader's analysis of the density", "program": "our DFT code", "known_error": "In our tests on over 100 crystals, our DFT code's and VASP's mean charges of an element differed by 0.01 e in the median, and by about 0.3 e at most, in perchlorates, where our DFT code's match a calculation with all the electrons."}, "notes": ["A Bader charge is not an oxidation state: in a salt it's usually smaller, and in an alloy it also counts how the atoms share the space.", "Our own script averages the atoms' charges, and gives any maximum of the density on a bond between two like atoms of a non-metal or metalloid to those atoms.", "Electrons between the atoms, as in an electride, count as an atom's unless the density has a maximum there."], "caution": "The crystal's structure or ground state is in some doubt; see the notes after the results.", "values": {"mean_charges_e": {"La": 1.17, "Y": 1.48, "Ga": -1.32}, "mean_basin_volumes_Å3": {"La": 24.7, "Y": 17.2, "Ga": 28.4}}, "structure": {"cell": {"a": 3.673, "c": 7.316}, "sites": [["La", "1a", 0, 0, 0], ["Y", "1b", 0, 0, 0.5], ["Ga", "2h", 0.5, 0.5, 0.2747]], "relaxed_in": "r²SCAN", "starting_structure": "a calculated one from the Alexandria database"}, "ground_state": {"method": "r²SCAN", "program": "our DFT code", "energy_above_hull_meV_per_atom": 80, "magnetic_order": "none"}, "notes_on_the_results": {"notes": ["The remaining notes are on the crystal's structure and ground state.", "Another structure of this formula, one from OQMD in space group Amm2, lies 60 meV per atom below the crystal."]}, "run_times": {"this_property": ["Our DFT code, r²SCAN single point with Bader charges (4 atoms, 2,028 k-points): 16 s on 4 vCPUs (AMD EPYC)."]}}